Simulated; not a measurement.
{"formula": "La2CuO4", "space_group": "I4/mmm", "property": "shifts of the vibrations at Γ with pressure", "method": {"name": "harmonic modes at Γ, from force constants by displacements in r²SCAN, in cells with 2% less and more volume, with the shape and atoms relaxed, in the same magnetic order", "program": "The DFT code, with our own scripts for the modes and their slopes", "known_error": "We haven't tested a magnet's slopes against measurement, but in 14 insulators without moments, half of 62 measured slopes, all under 10 cm⁻¹ per GPa, were met within 0.4."}, "notes": ["A Grüneisen parameter is −d ln ν/d ln V, and a slope is that times the frequency over the bulk modulus, both at zero pressure and 0 K.", "In our tests, two codes' Grüneisen parameters differed by up to 0.15 for lines above 170 cm⁻¹, and mostly by up to 0.4 for those from 90 to 150, and none under 90 was compared. For a line near 90 cm⁻¹ that pressure softens fast, they were −5.9 and −4.4.", "Polar modes are taken at their transverse frequencies.", "The magnetic order lowers the symmetry, and so splits some lines. Their means are given.", "Wavevectors q are in the reciprocal axes of the conventional cell.", "The remaining notes are on the crystal's structure and ground state.", "A measured crystal that otherwise matches it is reported with a distortion to a lower symmetry, which the calculated one lacks.", "r²SCAN can choose the wrong magnetic order, or give one to a crystal that really has none."], "caution": "Some of these results are doubtful; see the notes after them.", "values": {"highest_mode_slope_cm-1_per_GPa": 8.5, "highest_mode_gruneisen_parameter": 1.97, "least_gruneisen_parameter_of_modes_from_50_cm-1": 0.94, "modes": [{"frequency_cm-1": 70, "symmetry": "Eg", "allowed_in": "Raman", "gruneisen_parameter": 9.0, "slope_cm-1_per_GPa": 3.9, "kinetic_energy_and_motion": "La 93%"}, {"frequency_cm-1": 74, "symmetry": "Eu", "allowed_in": "infrared", "gruneisen_parameter": 16.0, "slope_cm-1_per_GPa": 7.4, "kinetic_energy_and_motion": "O 88%"}, {"frequency_cm-1": 142, "symmetry": "A2u", "allowed_in": "infrared", "gruneisen_parameter": 1.4, "slope_cm-1_per_GPa": 1.2, "kinetic_energy_and_motion": "Cu 81%, La 18%"}, {"frequency_cm-1": 158, "symmetry": "Eu", "allowed_in": "infrared", "gruneisen_parameter": 1.4, "slope_cm-1_per_GPa": 1.4, "kinetic_energy_and_motion": "Cu 56%, O 24%, La 20%"}, {"frequency_cm-1": 213, "symmetry": "B2u", "allowed_in": "neither Raman nor infrared", "gruneisen_parameter": 2.31, "slope_cm-1_per_GPa": 3.1, "kinetic_energy_and_motion": "O 100%"}, {"frequency_cm-1": 220, "symmetry": "Eg", "allowed_in": "Raman", "gruneisen_parameter": 1.03, "slope_cm-1_per_GPa": 1.4, "kinetic_energy_and_motion": "O 93%"}, {"frequency_cm-1": 221, "symmetry": "A2u", "allowed_in": "infrared", "gruneisen_parameter": 2.97, "slope_cm-1_per_GPa": 4.1, "kinetic_energy_and_motion": "O 85%"}, {"frequency_cm-1": 229, "symmetry": "A1g", "allowed_in": "Raman", "gruneisen_parameter": 1.28, "slope_cm-1_per_GPa": 1.8, "kinetic_energy_and_motion": "La 99%"}, {"frequency_cm-1": 347, "symmetry": "Eu", "allowed_in": "infrared", "gruneisen_parameter": 1.36, "slope_cm-1_per_GPa": 2.9, "kinetic_energy_and_motion": "O 86%"}, {"frequency_cm-1": 416, "symmetry": "A1g", "allowed_in": "Raman", "gruneisen_parameter": 1.33, "slope_cm-1_per_GPa": 3.4, "kinetic_energy_and_motion": "O 99%"}, {"frequency_cm-1": 483, "symmetry": "A2u", "allowed_in": "infrared", "gruneisen_parameter": 0.94, "slope_cm-1_per_GPa": 2.8, "kinetic_energy_and_motion": "O 98%"}, {"frequency_cm-1": 691, "symmetry": "Eu", "allowed_in": "infrared", "gruneisen_parameter": 1.97, "slope_cm-1_per_GPa": 8.5, "kinetic_energy_and_motion": "O 86%; stretches Cu–O"}], "bulk_modulus_GPa": 161, "percent_change_of_axes_for_1_percent_of_volume": {"a": 0.35, "c": 0.31}}, "measured": ["Measured on La2CuO4 (Cmce): bulk modulus 113 GPa (single crystal, 297 K, from measured elastic stiffnesses, parallelepiped resonance).", "Measured on La2CuO4 (orthorhombic, Cmce): bulk modulus 135 GPa (powder, neutron diffraction).", "Measured on La2CuO4 (Cmce): bulk modulus 122 GPa (ceramic, corrected to zero porosity)."], "structure": {"cell": {"a": 3.783, "c": 13.182}, "sites": [["La", "4e", 0, 0, 0.3613], ["Cu", "2a", 0, 0, 0], ["O", "4c", 0, 0.5, 0], ["O", "4e", 0, 0, 0.1847]], "relaxed_in": "r²SCAN", "starting_structure": "a calculated one from the Materials Project"}, "ground_state": {"method": "r²SCAN", "program": "dft", "energy_above_hull_meV_per_atom": 29, "magnetic_order": "antiferromagnetic"}, "notes_on_the_results": {"notes": ["Its harmonic spectrum, by frozen waves, has a mode of 97i cm⁻¹ at q = (1/2, 1/2, 0), so the crystal may distort at 0 K, and all of this is for the undistorted structure.", "The remaining notes are on the crystal's structure and ground state.", "The crystal lies 29 meV per atom above another structure of this formula, one from the Materials Project in space group I4/mmm too but with its atoms arranged differently.", "Without a U, the gap in r²SCAN of a compound with moments on an open d shell can be several times too narrow."]}, "run_times": {"this_property": ["r²SCAN relaxation in a fixed cell, 6 runs (14 atoms, 200 k-points, spin-polarised): from 14 s to 29 s (both of those: 3 steps) on 16 vCPUs (AMD EPYC), summing to 1.9 min.", "r²SCAN finite-difference Γ-point phonons with their ground state, 3 runs (14 atoms, 120 k-points, spin-polarised): 7.9 to 9.6 min each on 16 vCPUs (AMD EPYC), summing to 25 min.", "Together these used 7.3 vCPU-hours."]}}